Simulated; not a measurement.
{"formula": "RuPt2Al3", "space_group": "P4/mmm", "property": "orbital make-up of the electronic states", "method": {"name": "r²SCAN, with Löwdin's projections of the states", "program": "our DFT code", "known_error": "In our tests on 61 crystals, our DFT code and VASP agreed within 0.05 eV on a centre and 1 point on a share nine times in ten, but another choice of orbitals often changes a share by 10 to 60% of itself, and typically moves a centre by 0.1 eV, or by 0.3 for an early metal's d and 0.7 for a metal's p."}, "notes": ["Our DFT code projects the states on free atoms' orbitals, made orthogonal by Löwdin's method, and our own script averages over energy, so counts and shares are approximate.", "A shell's centre is the mean energy of the middle 80% of its filled states, over all its element's atoms, and its marks are the means around their 10% and 90% points. Its count includes its share of the bonds, so a formally empty shell has one too.", "Energies are from the Fermi level, and states are counted down to −12 eV, or −17 for Al 3p. A shell may have gaps between its marks, so its centre is a mean and needn't be a level. Weight in a distant band can pull a mark far out, and the centre too.", "Densities of states are of both spins, and are converged to about 5%, except beside narrow peaks and in dips. Those at the Fermi level are averaged over about 0.1 eV, so beside a steep edge they take in its tail.", "The rest of the states lies in shells that aren't named, such as most elements' outer s, or in no orbital, as between the atoms. Most metals' empty p shells aren't projected on, so their neighbours' counts and shares take in part of that weight.", "These states are calculated without spin–orbit coupling, which would split Pt 5d."], "values": {"filled_shells": {"Ru 4d": {"electrons_per_atom": 7.7, "centre_eV": -2.69, "lower_mark_eV": -5.5, "upper_mark_eV": -1.2}, "Pt 5d": {"electrons_per_atom": 9.1, "centre_eV": -4.52, "lower_mark_eV": -6.9, "upper_mark_eV": -2.2}, "Al 3p": {"electrons_per_atom": 2.1, "centre_eV": -5.01, "lower_mark_eV": -8.9, "upper_mark_eV": -1.4}}, "states_at_the_fermi_level_per_eV_per_atom": 0.22, "mean_states_per_eV_per_atom_in_ranges_from_the_fermi_level": {"−1.5 to 0 eV": 0.41, "−0.3 to 0 eV": 0.22, "0 to 0.3 eV": 0.23, "0 to 1.5 eV": 0.32}, "shares_at_the_fermi_level_percent": {"Al 3p": 35, "Pt 5d": 29, "Ru 4d": 17, "the rest": 19}, "states_at_the_fermi_level_per_eV_per_atom_of_its_element": {"Ru 4d": 0.23, "Pt 5d": 0.19, "Al 3p": 0.15}}, "structure": {"cell": {"a": 3.096, "c": 8.714}, "sites": [["Ru", "1a", 0, 0, 0], ["Pt", "2g", 0, 0, 0.3352], ["Al", "1d", 0.5, 0.5, 0.5], ["Al", "2h", 0.5, 0.5, 0.1565]], "relaxed_in": "r²SCAN", "starting_structure": "a calculated one from the Alexandria database"}, "ground_state": {"method": "r²SCAN", "program": "our DFT code", "energy_above_hull_meV_per_atom": 59, "magnetic_order": "none"}, "notes_on_the_results": {"notes": ["Within 1.5 eV of the Fermi level the density of states, per eV and atom and averaged over about 0.1 eV, is highest (0.82) at −1.30 eV. Within 1.5 eV of the Fermi level it is lowest (0.22) at +0.40 eV."]}, "run_times": {"this_property": ["Our DFT code, r²SCAN single point with density of states (6 atoms, 484 k-points, 3,528-point k-mesh for the density of states): 18 s on 4 vCPUs (AMD EPYC)."]}}